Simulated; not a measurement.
{"molecule": "TeH(hmds)", "what": "The cross section and rate for the ionisation of (bis(trimethylsilyl)amido)hydridotellurium by electrons, with its polarisability, in the gas", "formula": "C6H19NSi2Te", "ligands": {"hmds": "bis(trimethylsilyl)amido"}, "about": "Each species is calculated as one molecule in vacuum, in its lowest form found. Molecules are chosen to fill series, and some have never been made.", "series": ["The ions of MH(hmds), in the gas", "The ions of TeHX, in the gas"], "method": {"structure": "The lowest form found of the neutral, a singlet, from starts that the learned potential OrbMol-v2 proposed. It was relaxed in ωB97X-D3(BJ), in PySCF.", "cross_section": "The binary-encounter-Bethe (BEB) model of Kim and Rudd (Phys. Rev. A 50, 3954), a formula with no fitted constant, on the binding and kinetic energies of Hartree–Fock orbitals from PySCF 2.15.1. Those are in def2-TZVP. The level with the largest share (93%) of the orbital that ωB97X-D3(BJ)'s ion lacks is moved to ωB97M-V's vertical ionisation energy, as is any that lies above that, and the others keep Hartree–Fock's energies, which are often too deep. The rates depend strongly on those levels, so they're rougher than the peak. It's the total over all the ions that a collision gives, but leaves out excitation followed by autoionisation. Orbitals of like energies are listed together. Atoms beyond Ne have that basis uncontracted, and SBKJC core potentials, after Huo and Kim (Chem. Phys. Lett. 319, 576). Ionisation from those cores is left out.", "on_G₀W₀'s_levels": "The same sum, on ωB97X-D3(BJ)'s orbitals in that basis, with their binding energies from PySCF's G₀W₀ (density-fitted, by analytic continuation), and with no level moved. Each estimates a band of the photoelectron spectrum, without spin–orbit coupling, though beyond about 20 eV a real band often breaks up into satellites. Levels that DFT puts deeper than 40 eV only keep DFT's energies, and are marked so. A level's make-up is Löwdin's, in the free atoms' orbitals.", "dipole_and_polarisability": "ωB97M-V without its VV10 term, in PySCF, with all electrons in x2c-TZVPPall and diffuse functions. The polarisability is the electronic part alone, from the dipole in small static fields."}, "checks_against_measurements": ["On 13 measured peak cross sections of main-group molecules (etchants, CO2 and halides of Si, Ga, Ge and Sn), BEB on Hartree–Fock's levels is off by a mean of 1.54 Å² (20.6%), and it misses the limits that were set beforehand (20% in values, 50% in their differences, and 85% of those with the right sign). Its mean signed error is -9.8%, and its largest is 3.71 Å². Its differences between related molecules are 38% off, and 10 of the 11 that are clearly not zero have the right sign. On those 13, BEB on G₀W₀'s levels is off by 22.7%, and misses the limits too. On 7 more (alcohols, oxides of nitrogen and C2H2), which are too few to judge, the two are off by 12.5% and 20.6%, or 16.1% and 19.5% with a rough value for SiMe4.", "The rates, and the cross sections away from the peak, aren't checked.", "On 240 measured photoelectron bands up to 20 eV, of 50 small closed-shell molecules with no metal (matched in order), G₀W₀ is off by a mean of 0.24 eV (1.6%) and at most 1.0 eV, which passes the limit of 3% that was set beforehand. On 58 measured first bands of closed shells, many with heavy atoms, G₀W₀ is off by a mean of 0.15 eV (1.3%) and at most 0.5 eV, which passes the limit of 3% that was set beforehand. Radicals' aren't checked.", "On 16 measured polarisabilities (of hydrides, halides, three metallocenes and OsO4), ωB97M-V is off by a mean of 0.31 Å³ (3.6%), which passes the limit of 6% that was set beforehand, as do its trends. It had no case like this one, so this counts as unchecked."], "vertical_ionisation_energy_eV": {"ωB97M-V": 8.03, "PBE0-D3(BJ)": 7.9, "r²SCAN-D4": 7.81, "B2GP-PLYP-D3(BJ)": 7.95}, "Hartree–Fock_orbitals_[binding_eV,kinetic_eV,electrons]": [[8.2, 14.5, 2, "moved to the ionisation energy"], [10.1, 35.6, 2], [11.2, 28.8, 2], [11.6, 29.2, 4], [11.9, 22.9, 2], [13.0, 28.5, 2], [13.2, 32.4, 2], [13.8, 26.1, 2], [14.3, 26.7, 6], [14.6, 25.8, 4], [14.9, 24.6, 4], [15.3, 23.7, 6], [15.7, 22.8, 4], [16.4, 22.3, 2], [18.3, 25.3, 2], [21.8, 15.6, 2], [25.0, 33.0, 8], [26.1, 29.4, 4], [30.4, 41.9, 2], [304.6, 435.9, 12], [422.7, 601.9, 2]], "BEB_cross_section_Å²": {"10 eV": 0.689, "12 eV": 1.72, "15 eV": 4.56, "20 eV": 11.8, "30 eV": 21.7, "50 eV": 29.3, "70 eV": 30.5, "100 eV": 29.2, "200 eV": 22.5, "500 eV": 12.9, "1000 eV": 7.73}, "its_peak": {"eV": 68, "Å²": 30.5}, "BEB_rate_coefficient_for_Maxwellian_electrons_m³_per_s": {"kT = 2 eV": {"value": 1.1e-15, "with_the_methods'_highest_and_lowest_ionisation_energies": [1.1e-15, 1.2e-15]}, "kT = 3 eV": {"value": 7.2e-15, "with_the_methods'_highest_and_lowest_ionisation_energies": [7.2e-15, 7.7e-15]}, "kT = 5 eV": {"value": 4.4e-14, "with_the_methods'_highest_and_lowest_ionisation_energies": [4.4e-14, 4.5e-14]}, "kT = 10 eV": {"value": 2.2e-13, "with_the_methods'_highest_and_lowest_ionisation_energies": [2.2e-13, 2.2e-13]}}, "on_G₀W₀'s_levels": {"G₀W₀_levels_[binding_eV,kinetic_eV,electrons,make-up]": [[8.0, 15.4, 2, "92% Te 5p"], [9.1, 38.0, 2, "53% N 2p, 28% C 2p"], [10.6, 30.5, 4, "60% C 2p"], [10.8, 29.2, 2, "69% C 2p"], [11.2, 24.2, 2, "39% C 2p"], [11.9, 27.6, 2, "28% N 2p, 27% C 2p"], [12.0, 32.5, 2, "38% C 2p, 31% N 2p"], [12.9, 26.7, 2, "32% C 2p, 29% H 1s"], [13.4, 27.3, 6, "58% C 2p, 39% H 1s"], [13.7, 25.9, 6, "58% C 2p, 36% H 1s"], [14.2, 24.1, 6, "56% C 2p, 32% H 1s"], [14.5, 23.3, 4, "56% C 2p, 31% H 1s"], [14.9, 22.8, 4, "48% C 2p, 22% H 1s"], [16.4, 25.1, 2, "36% N 2p, 28% C 2p"], [19.3, 18.1, 2, "58% Te 5s"], [21.9, 33.8, 8, "51% C 2s, 38% H 1s"], [22.7, 29.3, 4, "46% C 2s, 32% H 1s"], [25.3, 40.1, 2, "54% N 2s"], [278.7, 435.5, 12, "99% C 1s", "DFT's"], [391.5, 601.4, 2, "100% N 1s", "DFT's"]], "BEB_cross_section_Å²": {"8 eV": 0.00489, "10 eV": 0.833, "12 eV": 2.34, "15 eV": 6.39, "20 eV": 14.8, "30 eV": 25.9, "50 eV": 33.7, "70 eV": 34.6, "100 eV": 32.8, "200 eV": 25.0, "500 eV": 14.2, "1000 eV": 8.49}, "its_peak": {"eV": 66, "Å²": 34.6}, "BEB_rate_coefficient_for_Maxwellian_electrons_m³_per_s": {"kT = 2 eV": 1.4e-15, "kT = 3 eV": 9.4e-15, "kT = 5 eV": 5.5e-14, "kT = 10 eV": 2.6e-13}, "agreement": "Its first level, at 7.99 eV, is 1% below ωB97M-V's vertical ionisation energy. Its peak is 14% above that on Hartree–Fock's levels, and its rate at kT = 3 eV is 30% above theirs."}, "in_ωB97M-V": {"dipole_moment_D": 0.29, "mean_polarisability_Å³": 25.0}, "atoms_in_ωB97X-D3(BJ)_Å": "Te 0.000 0.000 0.000; H -1.625 -0.260 -0.253; C -1.958 3.097 -0.465; Si -0.141 2.986 -0.902; C 0.206 4.236 -2.253; C 0.898 3.453 0.581; N 0.264 1.375 -1.442; Si 0.301 0.826 -3.100; C 0.719 -0.993 -3.197; C 1.612 1.741 -4.076; C -1.379 1.093 -3.887; H -2.217 2.437 0.376; H -2.585 2.816 -1.326; H -2.221 4.128 -0.177; H -0.360 4.043 -3.177; H 1.276 4.286 -2.504; H -0.097 5.229 -1.882; H 0.701 4.501 0.859; H 0.680 2.824 1.456; H 1.971 3.361 0.349; H 1.663 -1.226 -2.680; H 0.838 -1.261 -4.261; H -0.065 -1.636 -2.770; H 1.756 1.235 -5.045; H 1.351 2.787 -4.283; H 2.576 1.726 -3.544; H -2.156 0.540 -3.335; H -1.664 2.157 -3.893; H -1.388 0.737 -4.930", "run_times": ["ωB97X-D3(BJ) relaxations of a neutral species, with its vibrations, and its single points in four functionals and with spin–orbit coupling, and its ions at that structure, its Hartree–Fock orbitals and its dipole in small fields, in PySCF (29 atoms): 1,766 s on 16 vCPUs (AMD EPYC).", "ωB97X-D3(BJ) single points of a neutral and its cation, with the neutral's Hartree–Fock orbitals and G0W0 levels, in PySCF (29 atoms): 415 s on 16 vCPUs (AMD EPYC)."]}